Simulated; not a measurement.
{"stack_from_the_bottom_up": "Mo(110) | 7 atomic planes of Ta-terminated WC-type TaN(0001) | Mo(110)", "subject": "The electrical resistance and the adhesion of a thin crystalline layer between two conductors, as at the floor of a via in a chip's wiring.", "series": ["Conductors on both sides of 7 atomic planes of Ta-terminated WC-type TaN(0001) (what changes is the conductor, and with it the match of the lattices)", "Liners between two crystals of Mo(110) (what changes is the liner, which is one sheet, a film of about 1 nm, or a few such films)"], "method": {"structure": "Plane-wave PAW r²SCAN in our DFT code, at 0 K, with a smooth cutoff centred on 510 eV and no spin–orbit coupling. The slab has 248 atoms and 105 Å², with vacuum beyond it and a dipole correction. Its crystals share one plane lattice, at which each bulk was relaxed along the normal. Each lead's outer planes keep that bulk's spacing, and the upper ones move as one block. The rest was relaxed with 8 k-points in the plane and 0.2 eV of Gaussian smearing, without spin.", "search": "The learned potentials PET-MAD-XS and PET-MAD proposed forms, in 360 relaxations and short anneals. Those varied each crystal's translation and twin, and the number of each lead's atoms at its face (by whole formula units), which come from or go to its bulk. 2 of 2 independent searches ended within 0.01 J/m² of PET-MAD's lowest. r²SCAN relaxed 2 forms, and the lowest that kept both leads' crystals whole is given. The faces, their terminations and orientation, and the repeat were chosen, and not searched. The interfaces were kept sharp, so mixing and reaction weren't tried.", "resistance": "Landauer transmission at zero bias between two semi-infinite perfect crystals, from plane-wave PAW DFT in our DFT code, in r²SCAN, PBEsol and LAK (the meta-GGA of Lebeda, Aschebrock and Kümmel), all on one structure. The junction's potential comes from a slab of 398 atoms, with about 15 Å or more of each crystal, k-points that span 38 Å or more, a Gaussian smearing of 0.1 eV and no search for lower electronic states. Each crystal's potential comes from a bulk run of its own. The plane waves fade out smoothly around 510 eV in r²SCAN, 480 eV in PBEsol and 570 eV in LAK. The conductance per area, G, is averaged over the electrons' energies at 300 K, with the atoms at rest, and is summed over 763 inequivalent k-points in r²SCAN, which the program refined. With G₁ and G₂ the perfect crystals' ballistic conductances, the specific resistance is 1/G − (1/G₁ + 1/G₂)/2, a formula that takes the arriving electrons' directions to be randomised. 1 fΩ m² is 10⁻¹⁵ Ω m².", "adhesion": "The work of adhesion parts two materials. A bare lead is left with a perfect, pure face, for which any atoms come from or go to its bulk, and a film stays on its other side. The stack has the same layers from both ends, so only its upper side was parted. Each half keeps the stack's plane lattice, and was shaken and relaxed by r²SCAN, with no search for reconstructions. The energies are single points with 18 k-points and 0.15 eV of smearing, extrapolated to none, each with a search for lower electronic states, which tries other magnetic orders in r²SCAN only. PBEsol and RPBE use r²SCAN's structures, scaled evenly to their own mean volume of the two leads."}, "checks_and_errors": {"resistance": "This method missed its lab check. On sharp joins of 27 pairs of elemental metals, the main method differed from the resistances measured in cold, mostly sputtered multilayers by a factor of 1.8 on average, with 16 too high, and several off by over threefold. A magnet counted by a quarter of the sum of its two spins' resistances. Without the 4 pairs that mix most in those samples the mean factor was 1.6. Where two pairs' measurements differ by over 75%, it ordered them rightly 83% of the time. Through a layer of h-BN it was many orders of magnitude under the one measurement, whose transferred sheet may not have been in clean contact. We found no usable measurement for a conducting liner, a residue or a compound's join. As a second code, SIESTA with TBtrans repeated 88 of our smaller junctions in PBEsol, on the same structures and by the same formula. Of those, 53 had a liner or residue, and 81 were drawn at random. It gave no result on 2 more. It hadn't finished 2 more. Our DFT code's whole resistance differed from SIESTA's by a median 1.9%, and by at most 17%.", "adhesion": "Works of adhesion missed our lab check, on 12 similar pairs, nearly all with Cu. Clean cells at 0 K differed from the measurements, most of which were made hot, by 99% of their size on average (10 too high).", "our_tests_of_these_stacks": "In 12 stacks, longer leads with refined k-points moved the resistance by under 4%, but by 9% through graphene. In eight, denser k-points moved the work by under 1%. Relaxing 4 Å more of each lead moved the work by up to 3%, and the resistance by up to 4% in six joins and by 5, 9 and 21% through three crystalline films. In 11 such stacks drawn at random, a search of twice the effort from another seed found a form over 0.01 J/m² lower once, by 0.08 J/m². The match matters more: Mo(001) | TiN(001) | Mo(001) had about three times the resistance and twice the adhesion with Mo[100] along TiN[110], atom for atom, as with their cube axes aligned, at 8:9 cells.", "limits": "The film has no vacancies or grain boundaries, and its atoms are at rest, so it lacks a real film's own resistivity, and its resistance needn't rise with its thickness. A real liner is often amorphous, off its formula or oxidised. A small repeat has no widely spaced misfit dislocations, and fixes the crystals' orientation and strain."}, "layers_in_r²SCAN": {"lower Mo": {"crystal": "bcc", "surface_cells": 15, "principal_strains_in_the_plane_percent": [0.2, -0.5], "strain_along_the_normal_percent": 0.1}, "TaN": {"crystal": "WC type", "surface_cells": 14, "principal_strains_in_the_plane_percent": [0.9, -0.4], "height_from_its_lowest_atom_to_its_highest_A": 8.69, "mean_and_largest_distance_of_an_atom_from_its_crystal's_site_A": [0.06, 0.16], "least_angle_between_its_closest_rows_of_metal_atoms_and_those_of_the_crystal_below_deg": 0}, "upper Mo": {"crystal": "bcc", "surface_cells": 15, "principal_strains_in_the_plane_percent": [0.2, -0.5], "strain_along_the_normal_percent": 0.1, "least_angle_between_its_closest_rows_of_metal_atoms_and_those_of_the_crystal_below_deg": 0}, "atoms_added_to_the_lower_and_the_upper_lead's_perfect_face": [0, 0]}, "resistance": {"by_method": {"r²SCAN": {"specific_resistance_fOhm_m2": 41.6, "conductance_per_fOhm_m2": 0.02353, "perfect_crystal's_ballistic_conductance_per_fOhm_m2": 1.16, "percent_of_channels_reflected": 98.0, "program's_estimate_of_the_k_sum's_error_in_the_conductance_percent": 1.0}, "PBEsol": {"specific_resistance_fOhm_m2": 34.4, "conductance_per_fOhm_m2": 0.02837, "perfect_crystal's_ballistic_conductance_per_fOhm_m2": 1.19, "percent_of_channels_reflected": 97.6, "change_in_the_resistance_on_every_other_k_point_percent": 1.1}, "LAK": {"specific_resistance_fOhm_m2": 40.7, "conductance_per_fOhm_m2": 0.02407, "perfect_crystal's_ballistic_conductance_per_fOhm_m2": 1.12, "percent_of_channels_reflected": 97.8, "program's_estimate_of_the_k_sum's_error_in_the_conductance_percent": 1.0}}, "range_across_methods_as_percent_of_their_mean": 18.6, "what_it_adds_to_a_via_of_10_by_10_nm_in_r²SCAN_ohm": 416}, "adhesion": {"TaN | upper Mo": {"work_of_adhesion_J_m2": {"r²SCAN": 5.78, "PBEsol": 5.92, "RPBE": 5.07}, "work_functions_of_the_parted_faces_in_r²SCAN_eV": {"lower half": 5.11, "upper half": 4.55}}}, "with_copper_for_comparison": {"Cu(111) | 7 atomic planes of Ta-terminated WC-type TaN(0001) | Cu(111)": {"specific_resistance_fOhm_m2": {"r²SCAN": 188, "PBEsol": 101, "LAK": 342}, "work_of_adhesion_J_m2": {"r²SCAN": 3.85, "PBEsol": 4.03, "RPBE": 3.15}}}, "bonds_and_charges_in_r²SCAN": {"lower Mo | TaN": {"spacing_of_the_two_first_layers_A": 2.37, "their_ranges_of_heights_A": [0.11, 0.03], "pairs_of_the_two_materials": {"Mo-N": {"shortest_A": 3.86}, "Mo-Ta": {"shortest_A": 2.72, "within_3.48_A": {"per_nm2": 45.7, "mean_A": 3.0}}}, "atoms_at_the_interface": {"lower Mo": {"Mo": {"atoms": 15, "mean_bader_charge_e": -0.13}}, "TaN": {"Ta": {"atoms": 14, "mean_bader_charge_e": 0.97}}}}, "TaN | upper Mo": {"spacing_of_the_two_first_layers_A": 2.37, "their_ranges_of_heights_A": [0.03, 0.11], "pairs_of_the_two_materials": {"N-Mo": {"shortest_A": 3.87}, "Ta-Mo": {"shortest_A": 2.72, "within_3.48_A": {"per_nm2": 44.7, "mean_A": 2.99}}}, "atoms_at_the_interface": {"TaN": {"Ta": {"atoms": 14, "mean_bader_charge_e": 0.97}}, "upper Mo": {"Mo": {"atoms": 15, "mean_bader_charge_e": -0.13}}}}, "the leads' deeper relaxed planes": {"lower Mo": {"Mo": {"atoms": 30, "mean_bader_charge_e": 0.0}}, "upper Mo": {"Mo": {"atoms": 30, "mean_bader_charge_e": 0.0}}}, "net_bader_charge_e_per_nm2": {"lower Mo": -2.0, "TaN": 3.9, "upper Mo": -2.0}}, "notes": ["r²SCAN found moments of up to 0.3 μB in the lower half, counting the slab's far faces. The other methods' single points lost them, so those moments may be an artefact of r²SCAN."], "structure": {"about": "The relaxed slab. Its first 30 atoms and its next 30 are perfect crystal, which the lower and the upper lead continue.", "cell_A": [[7.735, 0.0, 0.0], [0.0, 13.5811, 0.0], [0.0, 0.0, 45.0]], "atoms_A": [["Mo", 5.157, 9.959, 8.731], ["Mo", 0.0, 10.865, 8.731], ["Mo", 2.578, 11.77, 8.731], ["Mo", 5.157, 12.676, 8.731], ["Mo", 0.0, 0.0, 8.731], ["Mo", 2.578, 0.905, 8.731], ["Mo", 5.157, 1.811, 8.731], ["Mo", 0.0, 2.716, 8.731], ["Mo", 2.578, 3.622, 8.731], ["Mo", 5.157, 4.527, 8.731], ["Mo", 0.0, 5.432, 8.731], ["Mo", 2.578, 6.338, 8.731], ["Mo", 5.157, 7.243, 8.731], ["Mo", 0.0, 8.149, 8.731], ["Mo", 2.578, 9.054, 8.731], ["Mo", 6.446, 9.054, 6.5], ["Mo", 1.289, 9.959, 6.5], ["Mo", 3.867, 10.865, 6.5], ["Mo", 6.446, 11.77, 6.5], ["Mo", 1.289, 12.676, 6.5], ["Mo", 3.867, 0.0, 6.5], ["Mo", 6.446, 0.905, 6.5], ["Mo", 1.289, 1.811, 6.5], ["Mo", 3.867, 2.716, 6.5], ["Mo", 6.446, 3.622, 6.5], ["Mo", 1.289, 4.527, 6.5], ["Mo", 3.867, 5.432, 6.5], ["Mo", 6.446, 6.338, 6.5], ["Mo", 1.289, 7.243, 6.5], ["Mo", 3.867, 8.149, 6.5], ["Mo", 2.556, 3.614, 35.518], ["Mo", 5.134, 4.519, 35.518], ["Mo", 7.712, 5.425, 35.518], ["Mo", 2.556, 6.33, 35.518], ["Mo", 5.134, 7.236, 35.518], ["Mo", 7.712, 8.141, 35.518], ["Mo", 2.556, 9.046, 35.518], ["Mo", 5.134, 9.952, 35.518], ["Mo", 7.712, 10.857, 35.518], ["Mo", 2.556, 11.763, 35.518], ["Mo", 5.134, 12.668, 35.518], ["Mo", 7.712, -0.008, 35.518], ["Mo", 2.556, 0.898, 35.518], ["Mo", 5.134, 1.803, 35.518], ["Mo", 7.712, 2.708, 35.518], ["Mo", 1.266, 4.519, 37.749], ["Mo", 3.845, 5.425, 37.749], ["Mo", 6.423, 6.33, 37.749], ["Mo", 1.266, 7.236, 37.749], ["Mo", 3.845, 8.141, 37.749], ["Mo", 6.423, 9.046, 37.749], ["Mo", 1.266, 9.952, 37.749], ["Mo", 3.845, 10.857, 37.749], ["Mo", 6.423, 11.763, 37.749], ["Mo", 1.266, 12.668, 37.749], ["Mo", 3.845, -0.008, 37.749], ["Mo", 6.423, 0.898, 37.749], ["Mo", 1.266, 1.803, 37.749], ["Mo", 3.845, 2.708, 37.749], ["Mo", 6.423, 3.614, 37.749], ["Mo", 1.204, 12.673, 15.458], ["Mo", 3.828, 0.005, 15.466], ["Mo", 6.456, 0.918, 15.467], ["Mo", 1.348, 1.829, 15.462], ["Mo", 3.966, 2.736, 15.447], ["Mo", 6.567, 3.634, 15.418], ["Mo", 1.406, 4.525, 15.38], ["Mo", 3.959, 5.419, 15.357], ["Mo", 6.503, 6.322, 15.373], ["Mo", 1.32, 7.23, 15.406], ["Mo", 3.878, 8.136, 15.407], ["Mo", 6.413, 9.052, 15.381], ["Mo", 1.204, 9.963, 15.376], ["Mo", 3.752, 10.862, 15.405], ["Mo", 6.332, 11.764, 15.438], ["Mo", 2.561, 11.777, 13.21], ["Mo", 5.143, 12.68, 13.223], ["Mo", 7.727, 0.002, 13.232], ["Mo", 2.58, 0.905, 13.233], ["Mo", 5.168, 1.809, 13.225], ["Mo", 0.019, 2.711, 13.21], ["Mo", 2.603, 3.615, 13.194], ["Mo", 5.184, 4.523, 13.182], ["Mo", 0.025, 5.434, 13.173], ["Mo", 2.596, 6.343, 13.157], ["Mo", 5.164, 7.246, 13.142], ["Mo", -0.004, 8.148, 13.144], ["Mo", 2.564, 9.053, 13.163], ["Mo", 5.138, 9.961, 13.182], ["Mo", 7.717, 10.871, 13.196], ["Mo", 3.863, 10.872, 10.963], ["Mo", 6.44, 11.775, 10.97], ["Mo", 1.284, 12.677, 10.975], ["Mo", 3.866, -0.002, 10.978], ["Mo", 6.448, 0.901, 10.978], ["Mo", 1.295, 1.805, 10.977], ["Mo", 3.877, 2.709, 10.973], ["Mo", 6.457, 3.614, 10.966], ["Mo", 1.298, 4.518, 10.957], ["Mo", 3.872, 5.424, 10.951], ["Mo", 6.448, 6.331, 10.95], ["Mo", 1.291, 7.24, 10.951], ["Mo", 3.869, 8.152, 10.952], ["Mo", 6.447, 9.062, 10.952], ["Mo", 1.288, 9.968, 10.956], ["Ta", 2.598, 0.941, 17.786], ["Ta", 5.296, 1.9, 17.787], ["Ta", 0.266, 2.863, 17.786], ["Ta", 2.991, 3.831, 17.785], ["Ta", 5.749, 4.799, 17.789], ["Ta", 0.807, 5.768, 17.799], ["Ta", 3.625, 6.742, 17.806], ["Ta", 6.457, 7.715, 17.803], ["Ta", 1.56, 8.69, 17.799], ["Ta", 4.377, 9.671, 17.791], ["Ta", 7.168, 10.656, 17.779], ["Ta", 2.191, 11.632, 17.776], ["Ta", 4.919, 12.6, 17.78], ["Ta", 7.63, 13.563, 17.784], ["N", 3.191, 12.907, 19.255], ["N", 5.927, 0.296, 19.262], ["N", 0.924, 1.264, 19.265], ["N", 3.658, 2.231, 19.267], ["N", 6.397, 3.197, 19.268], ["N", 1.412, 4.161, 19.27], ["N", 4.173, 5.124, 19.272], ["N", 6.947, 6.089, 19.272], ["N", 1.998, 7.06, 19.271], ["N", 4.795, 8.034, 19.264], ["N", 7.597, 9.011, 19.249], ["N", 2.654, 9.988, 19.241], ["N", 5.427, 10.962, 19.24], ["N", 0.447, 11.935, 19.246], ["Ta", 2.587, 0.93, 20.68], ["Ta", 5.332, 1.9, 20.681], ["Ta", 0.345, 2.868, 20.681], ["Ta", 3.099, 3.837, 20.682], ["Ta", 5.86, 4.807, 20.683], ["Ta", 0.894, 5.777, 20.684], ["Ta", 3.669, 6.747, 20.685], ["Ta", 6.449, 7.719, 20.682], ["Ta", 1.496, 8.691, 20.68], ["Ta", 4.274, 9.661, 20.678], ["Ta", 7.046, 10.631, 20.676], ["Ta", 2.074, 11.601, 20.676], ["Ta", 4.829, 12.571, 20.677], ["Ta", 7.577, 13.541, 20.679], ["N", 3.164, 12.896, 22.123], ["N", 5.914, 0.285, 22.123], ["N", 0.926, 1.255, 22.123], ["N", 3.674, 2.225, 22.123], ["N", 6.424, 3.193, 22.124], ["N", 1.445, 4.162, 22.124], ["N", 4.208, 5.131, 22.124], ["N", 6.977, 6.102, 22.124], ["N", 2.017, 7.073, 22.124], ["N", 4.797, 8.044, 22.124], ["N", 7.574, 9.015, 22.124], ["N", 2.614, 9.986, 22.124], ["N", 5.383, 10.955, 22.124], ["N", 0.41, 11.925, 22.124], ["Ta", 2.586, 0.93, 23.567], ["Ta", 5.331, 1.9, 23.566], ["Ta", 0.344, 2.868, 23.566], ["Ta", 3.099, 3.837, 23.566], ["Ta", 5.861, 4.806, 23.565], ["Ta", 0.895, 5.777, 23.564], ["Ta", 3.67, 6.747, 23.564], ["Ta", 6.45, 7.719, 23.566], ["Ta", 1.497, 8.691, 23.568], ["Ta", 4.275, 9.661, 23.57], ["Ta", 7.046, 10.631, 23.572], ["Ta", 2.074, 11.601, 23.572], ["Ta", 4.828, 12.571, 23.57], ["Ta", 7.576, 13.542, 23.568], ["N", 3.188, 12.907, 24.991], ["N", 5.924, 0.295, 24.985], ["N", 0.921, 1.264, 24.981], ["N", 3.655, 2.231, 24.98], ["N", 6.395, 3.197, 24.979], ["N", 1.411, 4.16, 24.976], ["N", 4.174, 5.123, 24.975], ["N", 6.948, 6.089, 24.976], ["N", 2.001, 7.06, 24.977], ["N", 4.799, 8.034, 24.986], ["N", 7.601, 9.012, 25.0], ["N", 2.656, 9.989, 25.008], ["N", 5.427, 10.963, 25.007], ["N", 0.446, 11.936, 25.001], ["Ta", 2.59, 0.94, 26.46], ["Ta", 5.288, 1.899, 26.46], ["Ta", 0.26, 2.862, 26.461], ["Ta", 2.988, 3.831, 26.462], ["Ta", 5.751, 4.799, 26.457], ["Ta", 0.813, 5.769, 26.447], ["Ta", 3.633, 6.743, 26.441], ["Ta", 6.466, 7.715, 26.445], ["Ta", 1.568, 8.691, 26.449], ["Ta", 4.383, 9.674, 26.459], ["Ta", 7.169, 10.657, 26.469], ["Ta", 2.188, 11.633, 26.471], ["Ta", 4.913, 12.6, 26.467], ["Ta", 7.624, 13.561, 26.463], ["Mo", 6.439, 0.911, 28.781], ["Mo", 1.331, 1.821, 28.787], ["Mo", 3.948, 2.728, 28.803], ["Mo", 6.545, 3.625, 28.834], ["Mo", 1.381, 4.516, 28.872], ["Mo", 3.932, 5.41, 28.891], ["Mo", 6.476, 6.314, 28.871], ["Mo", 1.295, 7.222, 28.84], ["Mo", 3.852, 8.129, 28.843], ["Mo", 6.383, 9.045, 28.87], ["Mo", 1.176, 9.955, 28.869], ["Mo", 3.727, 10.854, 28.838], ["Mo", 6.311, 11.756, 28.807], ["Mo", 1.187, 12.666, 28.787], ["Mo", 3.811, -0.002, 28.781], ["Mo", 5.147, 1.801, 31.024], ["Mo", -0.003, 2.703, 31.04], ["Mo", 2.581, 3.607, 31.056], ["Mo", 5.161, 4.516, 31.067], ["Mo", 0.002, 5.427, 31.077], ["Mo", 2.572, 6.335, 31.094], ["Mo", 5.139, 7.238, 31.107], ["Mo", 7.707, 8.14, 31.102], ["Mo", 2.541, 9.045, 31.082], ["Mo", 5.115, 9.953, 31.064], ["Mo", 7.694, 10.863, 31.05], ["Mo", 2.539, 11.769, 31.036], ["Mo", 5.12, 12.672, 31.023], ["Mo", 7.705, -0.006, 31.016], ["Mo", 2.559, 0.897, 31.015], ["Mo", 3.855, 2.701, 33.276], ["Mo", 6.435, 3.606, 33.284], ["Mo", 1.275, 4.51, 33.293], ["Mo", 3.849, 5.416, 33.298], ["Mo", 6.425, 6.323, 33.299], ["Mo", 1.268, 7.233, 33.297], ["Mo", 3.847, 8.144, 33.297], ["Mo", 6.424, 9.054, 33.296], ["Mo", 1.265, 9.96, 33.291], ["Mo", 3.84, 10.864, 33.284], ["Mo", 6.417, 11.767, 33.278], ["Mo", 1.262, 12.669, 33.273], ["Mo", 3.843, -0.011, 33.271], ["Mo", 6.425, 0.893, 33.271], ["Mo", 1.273, 1.797, 33.272]]}, "run_times": ["r²SCAN relaxation of a bulk crystal, in our DFT code, 2 runs (1 to 2 atoms): 5 to 8 s each on 8 vCPUs (AMD EPYC).", "r²SCAN relaxation of the bulk crystals on their common plane lattice, in our DFT code (2 atoms): 81 s on 8 vCPUs (AMD EPYC).", "search for the stack's forms with the learned potentials PET-MAD-XS and PET-MAD, 2 runs (248 atoms): 627 to 859 s each on 16 vCPUs (Intel Xeon).", "r²SCAN relaxation of the stack, in our DFT code, 2 runs (248 atoms): 109 to 131 s each on one H200.", "r²SCAN single point, in our DFT code, 3 runs (75 to 248 atoms): 63 to 421 s each on one H200.", "r²SCAN relaxation of one of the parted halves, in our DFT code, 2 runs (75 to 173 atoms): 14 to 28 s each on one H200.", "PBEsol relaxation of a bulk crystal, in our DFT code (1 atoms): 5 s on 8 vCPUs (AMD EPYC).", "PBEsol single point, in our DFT code, 3 runs (75 to 248 atoms): 26 to 119 s each on one H200.", "RPBE relaxation of a bulk crystal, in our DFT code (1 atoms): 5 s on 8 vCPUs (AMD EPYC).", "RPBE single point, in our DFT code, 3 runs (75 to 248 atoms): 26 to 113 s each on one H200.", "r²SCAN transmission in our DFT code, 2 runs (398 atoms): 262 to 1,473 s each on one H200.", "PBEsol transmission in our DFT code (398 atoms): 241 s on one H200.", "LAK transmission in our DFT code (398 atoms): 297 s on one H200.", "LAK transmission in our DFT code (398 atoms): 2,030 s on one H100."]}